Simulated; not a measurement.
{"formula": "C12H16AgClN4O6", "space_group": "P-42_1c", "property": "surface energy and band edges", "of": {"face": "(1 0 0)", "termination": "N (out of HN), with 2 H at 0.30 Å, half a plane of C at 0.66 Å, CH at 0.90 Å, H (out of HN) at 1.37 Å and C2H at 1.49 Å beneath it as cut"}, "method": {"name": "r²SCAN+rVV10 on a slab", "program": "dft"}, "notes": ["The cut isn't flat, but goes round some atoms.", "The cut breaks 2.1 Ag–N (2.24 Å) bonds per nm², for the two new faces together.", "The slab is bare and stoichiometric. A learned potential (PET-OMat) chose its cut and starting positions, from which r²SCAN+rVV10 relaxed it.", "The remaining notes are on the crystal's structure and ground state.", "r²SCAN+rVV10 puts Cu's and Ag's filled d levels too high, so such a compound's gap is typically 0.6 to 1.1 eV too narrow, and can close."], "caution": "Some of these results are doubtful; see the notes after them.", "structure": {"cell": {"a": 8.8, "c": 10.937}, "sites": [["Ag", "2a", 0, 0, 0], ["C", "8e", 0.0848, 0.3993, 0.1251], ["C", "8e", 0.1578, 0.2474, 0.8], ["C", "8e", 0.1575, 0.2782, 0.2055], ["O", "4d", 0, 0.5, 0.1999], ["O", "8e", 0.0456, 0.8732, 0.4237], ["N", "8e", 0.1076, 0.1727, 0.8765], ["H", "8e", 0.0098, 0.3419, 0.0598], ["H", "8e", 0.0384, 0.3285, 0.5737], ["H", "8e", 0.0711, 0.2086, 0.2506], ["H", "8e", 0.2282, 0.2041, 0.1489], ["Cl", "2b", 0, 0, 0.5]], "relaxed_in": "r²SCAN+rVV10", "starting_structure": "a measured one from the Crystallography Open Database", "slab": {"atoms": 160, "thickness_A": 17.6, "surface_cell": {"a": 8.8, "b": 10.94, "gamma": 90.0}}}, "values": {"surface_energy_J_per_m2": null, "ionisation_energy_eV": null, "electron_affinity_eV": null}, "ground_state": {"method": "r²SCAN+rVV10", "program": "dft", "energy_above_hull_meV_per_atom": 514, "magnetic_order": "none"}, "notes_on_the_results": {"notes": ["More than 3.5 Å below the face, neighbouring atoms move 0.8 Å against each other as the slab relaxes, so it may no longer be a piece of this crystal. So its figures are unreliable, and none is given as a value.", "The remaining notes are on the crystal's structure and ground state.", "Its volume ends 9% smaller than in the measured structure from which it began. The calculation leaves out thermal and zero-point expansion."], "on_the_method": {"known_error": "None applies, since it gives no value."}}, "run_times": {"this_property": ["The learned potential PET-OMat, first guess at the structure, which DFT may not use (80 atoms): 15 s on 4 vCPUs (Intel Xeon).", "The learned potential PET-OMat, screening and relaxations of candidate slabs, 6 runs: from 8 s (at most 128 atoms) to 14 min (at most 200 atoms, 1 face) on 16 vCPUs, summing to 41 min.", "r²SCAN+rVV10 relaxation in a fixed cell, 5 runs (4 k-points, cell with vacuum): from 27 s (80 atoms, 8 steps) to 5.5 min (240 atoms, 15 steps) on 16 vCPUs (AMD EPYC), summing to 13 min.", "r²SCAN+rVV10 single point, 12 runs: from 13 s (80 atoms, 4 k-points, cell with vacuum) to 9.5 min (240 atoms, 28 k-points, cell with vacuum) on 16 vCPUs (AMD EPYC), summing to 20 min.", "r²SCAN+rVV10 single point with band energies, 3 runs: from 11 s (80 atoms, 8 k-points, bands at 1 k-point) to 3.7 min (240 atoms, 6 k-points, bands at 14 k-points, cell with vacuum) on 16 vCPUs (AMD EPYC), summing to 5.2 min.", "HSE06 single point with band energies (80 atoms, 8 k-points, bands at 2 k-points): 35 s on 32 vCPUs (AMD EPYC).", "HSE06 single point (80 atoms, 4 k-points, cell with vacuum): 64 s on 16 vCPUs (AMD EPYC).", "Together these used 22 vCPU-hours.", "These runs were for 4 cuts of its faces together."]}}